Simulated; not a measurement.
{"formula": "Bi2MnTe4", "space_group": "R-3m", "property": "the electronic and static permittivities, Born charges and optical vibrations at Γ", "method": {"name": "the dielectric response, starting from the crystal as relaxed in r²SCAN+D4", "program": "our DFT code", "run_in": "PBEsol+U", "as_run": ["Perturbation theory here doesn't take r²SCAN+D4 with spin, so the crystal was relaxed again in PBEsol+U, with a U of 3.9 eV on Mn. Its cell is then 3.4% smaller, and its gap on the k-mesh is 0.51 eV."], "in_general": "Perturbation theory gives the electronic permittivity and Born charges, without dispersion corrections. Where it can't take the ground state's functional, the crystal is relaxed in another. Harmonic vibrations give the ions' part. Against measurements, r²SCAN's electronic permittivity was typically 5% off (HSE06's 2%), at worst 31% high or 66% low, and the top frequency 3%. Across 120 crystals, r²SCAN's static permittivity was typically 4% off below 20, and 21% above. Our DFT code gives the electrons' response and force constants. A repeat uses VASP. Our own scripts take slopes where VASP gives only forces or Berry phases, impose symmetry and sum rules, find the modes, and apply Gonze and Lee's formulas.", "caveats": ["In our tests on other crystals, without a U, PBEsol's electronic permittivity was typically 10% above measurement, and more at narrow gaps."]}, "notes": ["Our DFT code calculated the response to a field and the vibrations at Γ by perturbation theory in PBEsol+U, for the relaxed crystal, in its magnetic order."], "values": {"electronic_permittivity": 25.19, "static_permittivity": 58.1, "refractive_index": 5.019, "birefringence": 0.3, "lowest_optical_vibration_at_Γ_in_cm⁻¹": 31, "highest_vibration_at_Γ_without_the_longitudinal_shift_in_cm⁻¹": 152, "highest_vibration_at_Γ_with_the_longitudinal_shift_in_cm⁻¹": 158}, "structure": {"cell": {"a": 4.317, "c": 41.935}, "sites": [["Bi", "6c", 0, 0, 0.4213], ["Mn", "3a", 0, 0, 0], ["Te", "6c", 0, 0, 0.1292], ["Te", "6c", 0, 0, 0.2964]], "relaxed_in": "r²SCAN+D4", "starting_structure": "a measured one from the Crystallography Open Database"}, "notes_on_the_results": {"notes": ["Perturbation theory here doesn't take r²SCAN+D4 with spin, so the crystal was relaxed again in PBEsol+U, with a U of 3.9 eV on Mn. Its cell is then 3.4% smaller, and its gap on the k-mesh is 0.51 eV. In our tests on other crystals, without a U, PBEsol's electronic permittivity was typically 10% above measurement, and more at narrow gaps.", "Electronic permittivity ε∞, with the ions held: 26.19 in the plane of a and b and 23.21 along c, with a mean of 25.19. Well below the gap and above the vibrations, the mean gives a refractive index of 5.019, and the birefringence is 0.300, with the lower index for a field along c.", "Born charges in e, as means over directions: Bi +5.18 (principal values +3.10, +6.23 and +6.23), Mn +4.13, Te1 −2.59 (principal values −3.40, −3.40 and −0.98), Te2 −4.66.", "Static permittivity, with the ions free and the cell held: 69.7 in the plane of a and b and 34.9 along c, with a mean of 58.1. Of the 32.9 that the ions add to the mean, 15.6 comes from the vibration at 56 cm⁻¹ (kinetic energy 57% Te and 33% Bi) and 11.6 from that at 95 cm⁻¹ (62% Te, 20% Bi and 19% Mn). The polar vibrations' mean frequency, weighted by what each adds and taken over inverse squares, is 70 cm⁻¹.", "Optical vibrations at Γ, without the longitudinal shift, in cm⁻¹: 31 (×2), 47, 56* (×2), 75 (×2), 83*, 95* (×2), 110 (×2), 115, 129*, 132* (×2), 145, 152*. Those marked * are infrared-active. The lowest one's kinetic energy is 67% Bi and 33% Te, and the highest one's 47% Mn, 27% Te and 26% Bi. With the field that a long polar wave brings, the highest frequency in any direction is 158 cm⁻¹, and that vibration's kinetic energy is 80% Mn and 17% Te."]}, "run_times": {"this_calculation": ["Our DFT code, PBEsol+U single point (14 atoms, 49 k-points, spin-polarised): 26 s on 4 vCPUs (Intel Xeon).", "Our DFT code, PBEsol+U single point (14 atoms, 200 k-points, spin-polarised): 11 s on 16 vCPUs (AMD EPYC).", "Our DFT code, PBEsol+U relaxation, 2 runs (14 atoms, spin-polarised): 15 s (100 k-points, 3 steps) and 26 s (49 k-points, 9 steps) on 16 vCPUs (AMD EPYC).", "Our DFT code, PBEsol+U single point with band energies, 2 runs (14 atoms, 100 k-points, spin-polarised): 26 s (bands at 26 k-points) and 37 s (bands at 58 k-points) on 16 vCPUs (Intel Xeon).", "Our DFT code, PBEsol+U DFPT Γ-point phonons, permittivity and Born charges with their ground state (14 atoms, 100 k-points, spin-polarised): 43 min on 32 vCPUs (AMD EPYC).", "Together these used 23 vCPU-hours."]}}